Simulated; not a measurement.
{"material": "amorphous Tb₀.₆Si₀.₄O₁.₇ on GaN", "family": "amorphous insulators on GaN and silicon carbide", "design": {"channel": "GaN", "host": "Tb", "guest": "Si", "share": 0.4, "nitrogen": 0}, "what": "band alignment of amorphous Tb₀.₆Si₀.₄O₁.₇ on GaN(0001)", "method": "The line-up is the mean of 10 stacks in r²SCAN, and the insulator's edges are the median of 6 vibrating cells in dielectric-dependent PBE0. All were quenched with the learned potential PET-MAD. The channel's edges are HSE06's, with spin–orbit coupling. The code is our DFT code, but for the channel's lattice and spin–orbit shift and the permittivity, which are VASP's. The interfaces are abrupt, with no interlayer. A stack has a gap if r²SCAN gives it over 0.3 eV at its one k-point. The others are averaged in, and the barriers are unsound if they are the majority. The optical permittivity is from r²SCAN in VASP.", "check_against_measurements": {"summary": "Barriers for holes were compared with 18 photoemission values from three groups, mostly of simple oxides on GaN. A change of insulator within one group's values was 0.63 eV off, against 1.03 eV for predicting no change, but among the metal oxides alone it was hardly better than predicting no change. Barriers for electrons failed the same check (1.6 eV off, no better than no change), and oxynitrides, the interface's own dipole and the other properties are unchecked.", "properties": {"barrier for holes": {"bar": "missed, with an error in a change of 0.63 eV, where 0.5 was allowed and predicting no change gives 1.03", "least_change_taken_as_resolved": "0.65 eV"}}, "failed": {"barrier for electrons": "an error in a change of 1.63 eV, against a bar of 0.50 and 1.60 for predicting no change"}}, "known_limit": "Against 12 measured cases on GaN and SiC, ten of this method's conduction edges were within about 0.8 eV, as often high as low. MgO's was about 3 eV too low, and that of an oxide of Al and Ti 1.5 eV too high. So a change in the barrier for electrons between insulators was no better than predicting none. Where our DFT code holds a lanthanide's 4f shell in the core, it uses pslibrary's PAW files with an added f projector. That projector was set by agreement with VASP, so a repeat in VASP isn't wholly independent.", "caveats": ["The learned potential treated Tb as Y. DFT has Tb with its 4f shell in the core, so the edges leave out any 4f levels.", "By our own rule, a cell is partly crystallised if its cations' strongest Bragg peak is over half a perfect crystal's. Glassy ones have 0.15 to 0.4 of it, and some lie between.", "The hybrid's gaps of these glasses can miss those of real films by about 2 eV either way. Silica's is 9.9 eV against a measured 8.9 (Afanas'ev and Stesmans, 2000), and MgO's barriers on GaN are 2.3 eV for holes and 0.1 for electrons, against a measured 1.2 and 2.8 (Supardan and colleagues, 2019)."], "percent_of_stacks_with_a_gap": 100.0, "channel_gap_ev": 3.154, "values": {"electron_barrier_ev": 2.473, "hole_barrier_ev": 0.988, "insulator_gap_ev": 6.615, "density_g_cm3": 5.755, "optical_permittivity": 3.105}, "standard_errors_of_sampling": {"electron_barrier_ev": 0.103, "hole_barrier_ev": 0.104, "insulator_gap_ev": 0.069, "density_g_cm3": 0.083, "optical_permittivity": 0.04}, "partly_crystallised_but_counted_with_the_rest": {"stacks": "0 of 10", "cells_of_the_glass": "0 of 6"}, "definitions": "The barrier for holes is the channel's valence edge less the insulator's, and that for electrons is the insulator's conduction edge less the channel's. By our own rule, the glass's valence edge passes over one filled level for every 20 anions, which in oxides usually puts it 0.2 to 0.7 eV under the highest, and with nitrogen can put it further. Its conduction edge passes over up to as many empty levels that are spread over fewer than ten atoms.", "run_times": ["r²SCAN and HSE06 on the channel's crystal in our DFT code (4 atoms): 11 s on 16 vCPUs (Intel Xeon).", "melt, quench and vibrations of the glass with PET-MAD, 6 runs (108 atoms): 1,714 to 2,424 s each on 4 vCPUs (AMD EPYC).", "r²SCAN relaxation of the glass in our DFT code, 6 runs (108 atoms): 284 to 584 s each on 16 vCPUs (Intel Xeon).", "levels of the glass in our DFT code, once with HSE06 and twice with dielectric-dependent PBE0, 6 runs (108 atoms): 328 to 396 s each on 16 vCPUs (Intel Xeon).", "melt and quench of the insulator on the channel with PET-MAD, 10 runs (285 atoms): 568 to 1,985 s each on 16 vCPUs (AMD EPYC, Intel Xeon).", "r²SCAN relaxation of the stack in our DFT code, 10 runs (375 atoms): 320 to 768 s each on 16 vCPUs (AMD EPYC, Intel Xeon)."]}